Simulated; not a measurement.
{"formula": "V6CrFe2", "space_group": "P-3m1", "property": "relaxed structure and formation energy", "method": {"name": "r²SCAN", "program": "dft", "known_error": "On magnetic metals in our tests, it missed measured formation enthalpies by 0.08 eV per atom and volumes by 2% on average. Its competing phases and elements may have used any of our builds. Put on one zero, their energies agreed within 0.13 meV per atom in nine of ten, but about one magnetic run in fifty ended in another state."}, "notes": ["A learned potential took the relaxation's first steps, and DFT finished it. No distortion of lower symmetry was looked for, except any that an order of spins or orbitals brings, so the crystal may be unstable against one.", "The hull is built from a list of measured and predicted phases of these elements, in the same method. Most of those were relaxed by a learned potential and then loosely by DFT, which in a few left the potential's cell as it was.", "In our tests the cohesive energies of 22 transition metals missed by 0.4 eV per atom on average, and a compound carries its elements' errors in proportion.", "The states at the Fermi level are averaged over about 0.1 eV.", "A label such as V1 counts that element's sites, in the structure's order.", "The formation energy is relative to bcc V, antiferromagnetic bcc Cr and ferromagnetic bcc Fe.", "Our list of phases has no other structure of this formula, so none was compared.", "r²SCAN puts the magnetic metals Cr, Fe and Co too low in energy beside many of their compounds, so one that has been made can seem unstable, most of all where that element is among its competing phases. In our tests, the formation energies of CoSb, Co₂P, Zr₂Co, HfCo₂, FeGe, FeSi and Cr₃Si lay about 0.1 to 0.2 eV per atom above measured ones, but those of Pt's alloys with Cr or Fe (CrPt₃, FePt, FePt₃ and Fe₃Pt) lay about as far below.", "r²SCAN can give a metal moments that are too large, or that the real one lacks, and can choose the wrong order."], "structure": {"cell": {"a": 4.1, "c": 7.78}, "sites": [["V", "2c", 0, 0, 0.336], ["V", "2d", "1/3", "2/3", 0.1115], ["V", "2d", "1/3", "2/3", 0.7707], ["Cr", "1a", 0, 0, 0], ["Fe", "2d", "1/3", "2/3", 0.4482]], "relaxed_in": "r²SCAN", "before_relaxation": {"source": "a calculated one from the Alexandria database", "space_group": "P-3m1", "cell": {"a": 4.132, "c": 7.562}, "sites": [["V", "2c", 0, 0, 0.3382], ["V", "2d", "1/3", "2/3", 0.111], ["V", "2d", "1/3", "2/3", 0.7678], ["Cr", "1a", 0, 0, 0], ["Fe", "2d", "1/3", "2/3", 0.4422]]}}, "values": {"formation_energy_eV_per_atom": -0.022, "energy_above_hull_meV_per_atom": 54, "cohesive_energy_eV_per_atom": 4.56, "band_gap_eV": 0.0, "states_at_fermi_level_per_eV_per_atom": 0.8, "unenhanced_sommerfeld_coefficient_mJ_per_K2_per_mol_of_atoms": 1.88, "density_g_per_cm3": 6.88, "volume_Å3_per_atom": 12.58, "magnetic_order": "ferrimagnetic", "kind_of_order_is_decided_in_this_method": true, "net_moment_μB_per_formula_unit": 1.3, "dimensions_of_bonding": 3, "is_polar": false, "nearest_neighbours_Å": {"Fe–Fe": 2.5, "V–V": 2.51, "V–Cr": 2.52}, "neighbours": {"V1": "7 V (3 at 2.51, 1 at 2.55 and 3 at 2.94 Å), 6 Fe (3 at 2.52 and 3 at 2.90 Å) and 1 Cr at 2.61 Å", "V2": "3 Cr at 2.52 Å, 10 V at 2.54 to 2.94 Å and 1 Fe at 2.62 Å", "V3": "7 V (3 at 2.51, 3 at 2.54 and 1 at 2.65 Å), 4 Fe (1 at 2.51 and 3 at 2.92 Å) and 3 Cr at 2.96 Å", "Cr": "14 V (6 at 2.52, 2 at 2.61 and 6 at 2.96 Å)", "Fe": "3 Fe at 2.50 Å and 11 V at 2.51 to 2.92 Å"}, "lowest_mixture_of_other_formulas": [{"formula": "V3Fe", "space_group": "P4/mmm", "share_of_atoms": 0.889, "formation_energy_eV_per_atom": -0.085, "structure_is_by_analogy": true}, {"formula": "Cr", "share_of_atoms": 0.111}], "energy_above_that_mixture_meV_per_atom": 54}, "run_times": {"relaxation_and_ground_state": ["The learned potential PET-OMat, first guess at the structure, which DFT may not use (9 atoms): 13 s on 4 vCPUs (AMD EPYC).", "r²SCAN single point, 2 runs (9 atoms, spin-polarised): 55 s (108 k-points) and 5.5 min (320 k-points, light settings) on 4 vCPUs (Intel Xeon).", "r²SCAN relaxation, 3 runs (spin-polarised): from 19 s (9 atoms, 375 k-points, 10 steps) to 64 s (18 atoms, 225 k-points, 8 steps) on 16 vCPUs, summing to 1.8 min.", "r²SCAN single point, 55 runs (9 atoms, light settings): from 11 s (375 k-points) to 59 s (375 k-points, spin-polarised) on 4 vCPUs, summing to 31 min.", "r²SCAN single point, 18 runs (spin-polarised): from 6 s (18 atoms, 225 k-points, light settings) to 44 s (18 atoms, 250 k-points, light settings) on 16 vCPUs, summing to 5.8 min.", "r²SCAN relaxation (9 atoms, 405 k-points, spin-polarised, 7 steps): 2.4 min on 16 vCPUs (Intel Xeon).", "r²SCAN single point with band energies (9 atoms, 972 k-points, bands at 257 k-points, spin-polarised): 17 s on 16 vCPUs (AMD EPYC).", "Together these used 5.2 vCPU-hours."]}}